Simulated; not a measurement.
{"formula": "Co3S4", "space_group": "C2/m", "property": "magnetic ground state among collinear orders", "method": {"name": "r²SCAN", "program": "dft", "known_error": "On metals of V to Ni other than oxides and halides in our tests, it told rightly whether a magnet has a net moment or is an antiferromagnet in 82 of 96, made strong magnets' net moments 14% too large on average, and gave moments to 13 of 22 that have no magnetic order. Its competing phases and elements may have used any of our builds. Put on one zero, their energies agreed within 0.13 meV per atom in nine of ten, but about one magnetic run in fifty ended in another state."}, "notes": ["The moments are spins alone, and a site's is that within a sphere whose radius is about 0.4 of its atom's shortest bond.", "A label such as Co4 counts that element's sites, in the structure's order.", "Plain r²SCAN's moments in the antiferromagnetic metals that we tested were about right where the measured ones are large, but 1 to 2 μB too high where those are about 2 μB or less. Plain r²SCAN also gives moments, small or large, to many metals that have no magnetic order.", "Without a U, r²SCAN can turn an insulating sulfide or selenide with moments into a metal, as r²SCAN did GaV₄S₈ in our tests, though most such metals had no gap in HSE06 either."], "caution": "Some of these results are doubtful; see the notes after them.", "structure": {"cell": {"a": 9.885, "b": 10.278, "c": 5.888, "beta": 107.09}, "sites": [["Co", "2a", 0, 0, 0], ["Co", "4h", 0, 0.1604, 0.5], ["Co", "4i", 0.3528, 0, 0.5486], ["Co", "8j", 0.1392, 0.3521, 0.0527], ["S", "4i", 0.119, 0, 0.3903], ["S", "4i", 0.4166, 0, 0.2191], ["S", "8j", 0.1276, 0.1582, 0.8863], ["S", "8j", 0.1458, 0.2936, 0.3997]], "relaxed_in": "r²SCAN", "starting_structure": "a guess, made by putting other elements into another crystal's structure, and relaxing or resizing it with learned potentials"}, "values": {"magnetic_order": "antiferromagnetic", "kind_of_order_is_decided_in_this_method": false, "net_moment_μB_per_formula_unit": 0.0, "site_moments_μB": {"Co4": [0.46, -0.46]}, "list_of_orders": [{"order": "the ground state's order (spins opposed in all of the Co4–Co4 pairs at 2.62 Å)", "energy_meV_per_magnetic_atom": -2.3}, {"order": "no moments", "energy_meV_per_magnetic_atom": 0}]}, "ground_state": {"method": "r²SCAN", "program": "dft", "energy_above_hull_meV_per_atom": 67}, "notes_on_the_results": {"notes": ["By their coarse meshes of k-points, the list's energies can be several meV off.", "The crystal lies 67 meV per atom above another structure of this formula, a measured one (COD 1011005) in space group Fd-3m.", "The magnetic order is undecided, since the lowest states are too close to rank with confidence. The values are for one of them. Spins are opposed in all of the Co4–Co4 pairs at 2.64 Å and in all at 3.04 Å. DFT often gives a metal weak moments that the real one lacks, so this one's may not be real.", "This is the lowest state found from 22 collinear starts. The list's distances and energies, per magnetic atom, are from rougher runs with fewer k-points, on the structure relaxed from parallel spins. With the two compared states relaxed and with the full k-points, this state lies 3.3 meV per magnetic atom below the state without moments. The atoms that count as magnetic here are 4/9 of the Co."]}}